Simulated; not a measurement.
{"subject": "Diffusion of one Co adatom on Al(111) with Bi in a quarter of its top layer", "series": ["Adatoms on Al(111) with Bi in a quarter of its top layer, in which the adatom changes", "Co adatoms on Al(111), with a solute in a quarter of its top layer, in which the solute changes"], "substrate": "The cell has Al₆₀Bi₄ and one adatom, in 11.28 × 11.28 Å at 60°, and is 22.4 Å high. It was cut from the fcc crystal (a = 3.990 Å in r²SCAN+rVV10), with close-packed rows along x, and its lowest 32 atoms are held. The added element's arrangement is a chosen model, p(2×2), and wasn't compared with others, such as mixed, clustered or misfitted ones. The clean slab was relaxed in each semilocal method, also from one random shake, which found nothing lower by over 0.02 eV. The lowest site's slab was also relaxed without its adatom. That found nothing lower in r²SCAN+rVV10, PBEsol and RPBE, though in RPBE the whole top layer has moved with the adatom on it, which may depend on the cell's size. No other reconstruction was tried, whatever the real face does.", "method": {"r²SCAN+rVV10": "Plane-wave PAW in the DFT code, with a cutoff of 510 eV (the middle of a smooth one), 3 × 3 k-points centred on Γ, Gaussian smearing of 0.15 eV extrapolated to zero, and a dipole correction. Spin is collinear, with a free moment. Each site and saddle is converged to 0.03 eV/Å on DFT's own forces, and each saddle's DFT curvature along its path is negative or nearly zero, unless a doubt says otherwise. Forces had an SCF tolerance of 1e-6 eV an atom, which is looser than the default. Each energy had the default, and the program's search for lower electronic states.", "PBEsol": "Converged in the same way at its own lattice constant (+0.6%), with a cutoff of 420 eV. Its points began at r²SCAN+rVV10's, and it had no search of its own for other sites or paths.", "RPBE": "Converged in the same way at its own lattice constant (+1.9%), with a cutoff of 420 eV. Its points began at r²SCAN+rVV10's, and it had no search of its own for other sites or paths.", "search": "The learned potential PET-OMat-S v1.0.0 and then PET-MAD-S v1.6.0, corrected to this case's 121 r²SCAN+rVV10 points, proposed the structures. From 8 unlike places it found 4 sites and traced 6 paths between sites, and 5 exchanges with one surface atom, of which DFT followed the lowest if it came within about 0.6 eV of the hops. Every energy here is DFT's, but which sites a saddle joins, and the stability of each point in other directions, rest on that corrected potential.", "left_out": "The energies have no zero-point or thermal part, and no spin–orbit coupling. The cell is neutral, and the surface has no defects but those named."}, "known_errors": ["No measurement on a strained, capped, alloyed or partly covered metal was compared. Against 87 measured barriers on flat faces, mostly of metals, r²SCAN+rVV10's median error is 26% (0.08 eV), more often too high than too low, which misses our mark of 20%. Between cases that share an adatom or a substrate and differ by over 0.1 eV, it has the right order in 169 of 186 pairs, with a mean error of 47% of the mean difference. The measurements have errors too, and those of different laboratories sometimes differ severalfold. On the 67 that all three have, the median errors are 25% in r²SCAN+rVV10, 26% in PBEsol and 19% in RPBE.", "Against 26 measured adsorption energies of metal atoms, nearly all on metals, r²SCAN+rVV10's median error is 26% (0.53 eV; always guessing the measured median gives 15%), and it binds too strongly in 21. That misses our mark of 10%.", "A harder search from other starts, begun on another potential, was made for 24 random cases of this sort. It changed none of 31 barriers by over 0.03 eV, and 2 more had a value in only one of the searches. Rearranged structures are only met by chance, and it met one over 0.1 eV below the usual search's lowest in 1 of those cases. In one its lowest site was 1.6 eV (20%) higher.", "In 15 random cases on flat metals, two more layers with a finer k-mesh and more vacuum changed barriers by a mean of 0.01 eV (2% of their mean size) and at most 0.03 eV, and adsorption energies by a mean of 0.04 eV (1% or less of their mean size) and at most 0.14 eV. In 1 case the larger cell gave no barrier. In one more the two cells' lowest sites were unlike structures, 2.8 eV apart.", "In 11 random cases on flat metals, a wider cell changed barriers by a mean of 0.01 eV (3% of their mean size) and at most 0.07 eV, and adsorption energies by a mean of 0.04 eV (1% of their mean size) and at most 0.11 eV. In one more the two cells' lowest sites were unlike structures, 1.1 eV apart."], "meanings": "An adsorption energy is from the clean slab and the free atom, and is negative where the atom binds. A barrier for hopping is the highest saddle on the lowest route that was found from the adatom's lowest site to a copy of it, less that site's energy. A structure counts as rearranged, and not as a site, if an atom of the slab has left its place, or if the adatom lies over 2 Å below where it would touch the slab from above (by covalent radii). In an exchange the adatom takes a surface atom's place, and that atom becomes the adatom. Its barrier also counts from the lowest site.", "doubts": ["Some of these results are doubtful; see the notes after them."], "energies_eV": {"barrier for hopping, in the easiest direction": {"r²SCAN+rVV10": 0.498, "PBEsol": 0.591, "RPBE": 0.51}, "barrier for exchange with a surface atom": {"r²SCAN+rVV10": 0.157, "RPBE": 0.126}, "adsorption energy": {"r²SCAN+rVV10": -4.063, "PBEsol": -4.991, "RPBE": -3.949}, "adsorption energy in the rearranged structure": {"r²SCAN+rVV10": -5.761}}, "not_found": ["The barrier for exchange with a surface atom isn't given in PBEsol, as a structure that it uses has a whole endless row of the surface slid along, which only so small a cell allows."], "agreement_between_methods": ["The barrier for hopping spans 0.093 eV among these 3 methods, or 17% of their mean size.", "The adsorption energy spans 1.042 eV among these 3 methods, or 24% of their mean size.", "Of the easiest hop and exchange, exchange is lower in r²SCAN+rVV10 and RPBE.", "They agree on the sign of each energy that more than one of them gives."], "rates_per_second": {"about": "At 25, 100, 250 and 400 °C, for crossing one copy of that saddle from the site that its barrier counts from, by transition-state theory with no tunnelling or recrossing. The prefactors haven't been checked against measurements, and an error of 0.1 eV in a barrier changes a rate 49-fold at 25 °C and 5.6-fold at 400 °C.", "hopping, in the easiest direction": {"prefactor": "6.2e12, 7.8e12, 1.1e13, 1.4e13 (assumed to be kT/h, so these rates may be tenfold off or more)", "r²SCAN+rVV10": "2.4e4, 1.5e6, 1.7e8, 2.6e9", "PBEsol": "6.4e2, 8.1e4, 2.2e7, 5.3e8", "RPBE": "1.5e4, 1.0e6, 1.3e8, 2.1e9", "fastest_over_slowest": "37, 18, 7.9, 5"}, "exchange with a surface atom": {"prefactor": "6.2e12, 7.8e12, 1.1e13, 1.4e13 (assumed to be kT/h, so these rates may be tenfold off or more)", "note": "The barrier is under 3 kT from 250 °C in RPBE, and from 400 °C in r²SCAN+rVV10. The motion is then no longer by separate hops, and the rate is only a scale.", "r²SCAN+rVV10": "1.4e10, 5.9e10, 3.3e11, 9.4e11", "RPBE": "4.6e10, 1.5e11, 6.7e11, 1.6e12", "fastest_over_slowest": "3.3, 2.6, 2, 1.7"}}, "routes_in_r²SCAN+rVV10": {"barrier for hopping, in the easiest direction": "Routes of this height span the whole plane. On the corrected potential one of them has 4 moves, of 0.5, 0.5, 3.0 and 3.0 Å, and advances by (-2.8, 4.9) Å.", "barrier for exchange with a surface atom": "On the corrected potential the Al atom that is pushed out ends 2.7 Å from where the adatom was."}, "sites_and_saddles_in_r²SCAN+rVV10": {"lowest site": {"nearest_neighbours_A": "1 Al at 2.27, 1 Al at 2.30, 1 Al at 2.40, 1 Bi at 2.60, 1 Bi at 2.67, 1 Bi at 2.70", "height_over_the_clean_slab's_outermost_atom_A": 0.26, "most_displaced_atom_of_the_slab": "Bi, by 1.25 Å, with its neighbours 1 Co at 2.70, 1 Al at 2.87, 1 Al at 2.90, 1 Al at 3.05 Å", "adatom's_Hirshfeld_moment_muB": 0.68, "cell's_moment_muB": 0.46, "change_in_the_work_function_eV": 0.0, "atoms_around_the_adatom_A": "Co 0.00 0.00 0.00; Al -1.49 -0.53 -1.63; Al 1.47 -1.10 -1.38; Al 0.17 1.87 -1.50; Bi 2.24 1.28 0.33; Bi -2.12 1.61 0.25; Bi -0.95 -2.50 0.38; Al 0.10 -1.17 -3.80"}, "saddle of the hop": {"energy_over_the_lowest_site_eV": 0.498, "nearest_neighbours_A": "1 Al at 2.28, 1 Al at 2.35, 1 Bi at 2.61, 1 Bi at 2.75, 1 Bi at 2.76", "height_over_the_clean_slab's_outermost_atom_A": 0.47, "most_displaced_atom_of_the_slab": "Bi, by 2.00 Å, with its neighbours 1 Co at 2.75, 1 Al at 2.82, 1 Al at 2.87, 1 Al at 2.99 Å", "adatom's_Hirshfeld_moment_muB": 1.41, "cell's_moment_muB": 1.37, "change_in_the_work_function_eV": 0.04, "adatom's_rough_share_of_the_motion_along_the_path": 0.29, "atoms_around_the_adatom_A": "Co 0.00 0.00 0.00; Al -0.92 0.74 -1.95; Al 1.50 -0.82 -1.61; Bi 0.12 -2.58 0.38; Bi 2.14 1.72 -0.15; Bi -1.59 2.24 0.27; Al -2.42 -1.52 -1.52; Al 0.36 3.35 -1.60; Al 0.50 0.04 -4.04; Al -3.63 1.29 -1.57"}, "saddle of the exchange": {"energy_over_the_lowest_site_eV": 0.157, "nearest_neighbours_A": "1 Al at 2.23, 1 Al at 2.32, 1 Al at 2.40, 1 Bi at 2.60, 1 Bi at 2.65, 1 Bi at 2.84", "height_over_the_clean_slab's_outermost_atom_A": -0.17, "most_displaced_atom_of_the_slab": "Al, by 1.64 Å, with its neighbours 1 Co at 2.32, 1 Al at 2.65 Å", "adatom's_Bader_charge_e": -1.62, "adatom's_Hirshfeld_moment_muB": 0.62, "cell's_moment_muB": 0.29, "change_in_the_work_function_eV": -0.02, "adatom's_rough_share_of_the_motion_along_the_path": 0.27, "atoms_around_the_adatom_A": "Co 0.00 0.00 0.00; Al 1.22 -1.48 -1.14; Al 0.38 2.12 -0.87; Al -1.87 -1.01 -1.13; Bi -2.24 1.16 0.64; Bi 2.53 0.44 0.65; Bi -0.48 -2.69 0.75; Al 0.50 0.25 -3.04; Al -2.22 0.29 -3.40; Al -0.71 -2.30 -3.33"}, "end of the exchange": {"place": "in the place of the atom that it pushed out", "nearest_neighbours_A": "1 Al at 2.45, 1 Al at 2.49, 1 Al at 2.50, 1 Al at 2.55, 1 Al at 2.58, 1 Al at 2.62, 1 Al at 2.69, 1 Al at 2.74, 1 Bi at 3.02, 1 Bi at 3.11", "height_over_the_clean_slab's_outermost_atom_A": -1.57, "most_displaced_atom_of_the_slab": "Al, by 2.50 Å, with its neighbours 1 Al at 2.73, 1 Co at 2.74, 1 Bi at 2.76, 1 Bi at 2.77, 1 Al at 2.82, 1 Bi at 2.91 Å", "adatom's_Hirshfeld_moment_muB": 0.0, "change_in_the_work_function_eV": -0.05, "atoms_around_the_adatom_A": "Co 0.00 0.00 0.00; Al 1.32 -0.74 -1.93; Al -1.43 -0.77 -1.89; Al 0.00 1.64 -1.89; Al 2.51 0.38 0.23; Al -1.30 2.21 0.33; Al -2.57 -0.22 0.43; Al 1.39 -2.29 0.29; Al 1.15 -0.48 2.44; Bi -1.00 -2.12 1.90; Bi 1.03 2.24 1.91; Al -0.12 -3.19 -1.96; Al 2.75 1.79 -2.01; Al -2.98 1.70 -1.90"}, "other site 1": {"energy_over_the_lowest_site_eV": 0.227, "nearest_neighbours_A": "3 Al at 2.32, 2 Bi at 2.64, 1 Bi at 2.65", "height_over_the_clean_slab's_outermost_atom_A": 0.25, "most_displaced_atom_of_the_slab": "Bi, by 1.11 Å, with its neighbours 1 Co at 2.64, 1 Al at 2.90, 1 Al at 2.91, 1 Al at 3.00 Å", "adatom's_Bader_charge_e": -1.73, "adatom's_Hirshfeld_moment_muB": 0.99, "cell's_moment_muB": 1.09, "change_in_the_work_function_eV": 0.0, "atoms_around_the_adatom_A": "Co 0.00 0.00 0.00; Al -1.70 0.57 -1.47; Al 1.34 1.18 -1.47; Al 0.36 -1.76 -1.47; Bi -1.90 -1.80 0.35; Bi 2.51 -0.75 0.35; Bi -0.61 2.55 0.35; Al 0.00 0.00 -3.70"}, "rearranged structure": {"energy_over_the_lowest_site_eV": -1.697, "nearest_neighbours_A": "1 Al at 2.34, 1 Al at 2.39, 1 Al at 2.43, 1 Al at 2.47, 1 Al at 2.55, 1 Al at 2.57, 1 Al at 2.79, 1 Bi at 2.88, 1 Bi at 2.94", "height_over_the_clean_slab's_outermost_atom_A": -1.57, "most_displaced_atom_of_the_slab": "Al, by 2.76 Å, with its neighbours 1 Al at 2.74, 1 Al at 2.75, 1 Al at 2.79, 1 Al at 2.81, 1 Al at 2.83, 1 Al at 2.85, 1 Bi at 2.87, 1 Al at 2.93, 1 Al at 3.02 Å", "adatom's_Hirshfeld_moment_muB": 0.0, "change_in_the_work_function_eV": -0.06, "atoms_around_the_adatom_A": "Co 0.00 0.00 0.00; Al -1.19 0.51 -1.95; Al 2.11 -1.04 0.42; Al 1.35 1.99 0.37; Al -1.91 -1.46 0.56; Al 1.66 0.51 -1.86; Al 0.28 -1.86 -1.74; Al -2.47 1.27 0.33; Bi 0.20 -1.60 2.39; Bi -0.60 1.74 2.30; Al 0.30 3.00 -1.92; Al 0.34 -3.66 0.42; Al -2.61 -2.00 -1.96; Al -1.05 3.83 0.38; Al 3.11 -1.94 -1.98"}}, "clean_surface": {"work_function_eV": {"r²SCAN+rVV10": 4.15, "PBEsol": 4.11, "RPBE": 3.92}}, "free_atom": {"moment_muB": {"r²SCAN+rVV10": 3.0, "PBEsol": 3.0, "RPBE": 3.0}}, "notes_on_the_results": {"doubts": ["The search in r²SCAN+rVV10 ended with a site or path that DFT hadn't converged and that might change a barrier.", "r²SCAN+rVV10 converged on a lower saddle than the one given, which the search's last paths don't include, so it may have missed a lower route.", "The search met a structure in which the atom has gone beneath the surface, or displaced or reacted with its atoms, and which is 1.70 eV lower in r²SCAN+rVV10. So any barriers are those of a metastable adatom, and the barrier to that structure, which wasn't calculated, may be lower.", "At the lowest site one of the slab's atoms has moved by 1.3 Å, so the adatom is partly embedded or the surface has buckled under it.", "At the rearranged structure an atom far from the adatom has moved by 1.2 Å, so its energy probably depends on the cell's size."]}, "run_times": ["r²SCAN+rVV10 relaxation of a bulk metal in the DFT code (1 atoms): 7 s on 8 vCPUs (AMD EPYC).", "r²SCAN+rVV10 relaxation of a clean slab (64 atoms): 96 s on 16 vCPUs (AMD EPYC).", "search for sites and paths on the learned potential PET-OMat-S v1.0.0 (65 atoms): 669 s on 8 vCPUs (AMD EPYC).", "r²SCAN+rVV10 single points that steer the search in the DFT code, 21 runs (65 atoms): 77 to 208 s each on 16 vCPUs (AMD EPYC, AMD EPYC 9755, Intel Xeon, Intel Xeon 6975P-C).", "search for sites and paths on the learned potential PET-MAD-S v1.6.0, corrected to the DFT points so far, 12 runs (65 atoms): 666 to 1,778 s each on 8 vCPUs (AMD EPYC, Intel Xeon).", "r²SCAN+rVV10 points that settle a minimum, and its search for lower states, in the DFT code, 6 runs (65 atoms): 424 to 554 s each on 16 vCPUs (AMD EPYC, Intel Xeon).", "r²SCAN+rVV10 points that settle a saddle, and its search for lower states, in the DFT code, 11 runs (65 atoms): 368 to 1,451 s each on 16 vCPUs (AMD EPYC, Intel Xeon).", "r²SCAN+rVV10 single point of a clean slab, with the search for lower states, in the DFT code (64 atoms): 438 s on 16 vCPUs (Intel Xeon).", "r²SCAN+rVV10 states of a free atom in the DFT code (1 atoms): 152 s on 8 vCPUs (AMD EPYC).", "PBEsol relaxation of a bulk metal in the DFT code (1 atoms): 5 s on 8 vCPUs (AMD EPYC).", "PBEsol relaxation of a clean slab, 2 runs (64 atoms): 11 to 61 s each on 16 vCPUs (AMD EPYC, Intel Xeon).", "PBEsol single point of a clean slab, with the search for lower states, in the DFT code (64 atoms): 86 s on 16 vCPUs (Intel Xeon).", "PBEsol states of a free atom in the DFT code (1 atoms): 26 s on 8 vCPUs (AMD EPYC).", "PBEsol points that settle a minimum, and its search for lower states, in the DFT code, 2 runs (65 atoms): 174 to 227 s each on 16 vCPUs (AMD EPYC, Intel Xeon).", "PBEsol points that settle a saddle, and its search for lower states, in the DFT code, 3 runs (65 atoms): 266 to 496 s each on 16 vCPUs (Intel Xeon).", "RPBE relaxation of a bulk metal in the DFT code (1 atoms): 6 s on 8 vCPUs (AMD EPYC).", "RPBE relaxation of a clean slab, 2 runs (64 atoms): 11 to 145 s each on 16 vCPUs (AMD EPYC, Intel Xeon).", "RPBE single point of a clean slab, with the search for lower states, in the DFT code (64 atoms): 98 s on 16 vCPUs (AMD EPYC).", "RPBE states of a free atom in the DFT code (1 atoms): 30 s on 8 vCPUs (AMD EPYC).", "RPBE points that settle a minimum, and its search for lower states, in the DFT code, 2 runs (65 atoms): 247 to 258 s each on 16 vCPUs (Intel Xeon).", "RPBE points that settle a saddle, and its search for lower states, in the DFT code, 3 runs (65 atoms): 143 to 623 s each on 16 vCPUs (AMD EPYC, Intel Xeon).", "r²SCAN+rVV10 relaxation of a clean slab (64 atoms): 19 s on one H100.", "r²SCAN+rVV10 single point of a clean slab, with the search for lower states, in the DFT code (64 atoms): 16 s on one H100.", "PBEsol relaxation of a clean slab (64 atoms): 19 s on one H100.", "PBEsol single point of a clean slab, with the search for lower states, in the DFT code (64 atoms): 17 s on one H100.", "RPBE relaxation of a clean slab (64 atoms): 10 s on one H100.", "RPBE single point of a clean slab, with the search for lower states, in the DFT code (64 atoms): 19 s on one H100."]}